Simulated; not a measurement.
{"formula": "Cd3ZnO4", "space_group": "Cmmm", "property": "band gap", "method": {"name": "HSE06, without phonons or spin–orbit coupling, but for the values that name the coupling", "program": "dft", "known_error": "In our tests on 31 oxides and halides of Zn, Cd, Ga, In, Ge, Sn or Sb, HSE06's gap was nearly always narrower than the measured one, by 0.55 eV on average."}, "notes": ["The change that spin–orbit coupling makes to the gap is from HSE06 made self-consistent with it.", "Coordinates of k are in the reciprocal axes of the conventional cell."], "caution": "The crystal's structure or ground state is in some doubt; see the notes after the results.", "structure": {"cell": {"a": 6.528, "b": 9.164, "c": 3.277}, "sites": [["Cd", "2a", 0, 0, 0], ["Cd", "4f", 0.25, 0.25, 0.5], ["Zn", "2b", 0.5, 0, 0], ["O", "4h", 0.2558, 0, 0.5], ["O", "4i", 0, 0.272, 0]], "relaxed_in": "r²SCAN", "starting_structure": "a calculated one from the Alexandria database"}, "values": {"band_gap_eV": 0.92, "gap_type": "direct", "valence_top_at": "Γ", "conduction_bottom_at": "Γ", "least_direct_gap_eV": 0.92, "band_gap_with_spin_orbit_eV": 0.91, "least_direct_gap_with_spin_orbit_eV": 0.91}, "measured": ["Measured on ZnCd3O4 (alloy, Fm-3m): optical gap 2.8 eV."], "ground_state": {"method": "r²SCAN", "program": "dft", "energy_above_hull_meV_per_atom": 71, "band_gap_eV": 0.1, "magnetic_order": "none"}, "notes_on_the_results": {"notes": ["The valence bands are as high at the zone-boundary point k = (0, 1, 0.5), to within 0.01 eV.", "The remaining notes are on the crystal's structure and ground state.", "Another structure of this formula, one from Alexandria in space group Pmn2_1, lies 9 meV per atom below the crystal."]}, "run_times": {"this_property": ["HSE06 single point (8 atoms, 128 k-points): 11 s on 16 vCPUs (AMD EPYC).", "HSE06 single point with band energies (8 atoms, 128 k-points, bands at 4 k-points): 19 s on 16 vCPUs (AMD EPYC).", "r²SCAN+SOC single point with band energies (8 atoms, 120 k-points, with a search for the band edges over many further k-points): 10 s on 16 vCPUs (AMD EPYC).", "HSE06+SOC single point (8 atoms, 128 k-points): 71 s on 16 vCPUs (AMD EPYC).", "HSE06+SOC single point with band energies (8 atoms, 128 k-points, bands at 4 k-points): 2.0 min on 16 vCPUs (AMD EPYC).", "Together these used 62 vCPU-minutes."]}}